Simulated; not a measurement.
{"formula": "TiTa2Te4Se2", "space_group": "P3m1", "property": "a calculation that gave no result", "of": {"calculation": "small strains"}, "method": {"name": "small strains, for the crystal as relaxed in r²SCAN+rVV10", "program": "The DFT code for the ground state"}, "notes": ["The remaining notes are on the crystal's structure and ground state.", "The magnetic orders were compared without spin–orbit coupling, which is strong on Ta, and can change which is lowest.", "r²SCAN+rVV10 can give a metal moments that are too large, or that the real one lacks, and can choose the wrong order."], "caution": "The crystal's structure or ground state is in some doubt; see the notes after the results.", "structure": {"cell": {"a": 3.621, "c": 21.06}, "sites": [["Ti", "1a", 0, 0, 0], ["Ta", "1a", 0, 0, 0.345], ["Ta", "1b", "1/3", "2/3", 0.683], ["Te", "1a", 0, 0, 0.5954], ["Te", "1a", 0, 0, 0.7703], ["Te", "1b", "1/3", "2/3", 0.2575], ["Te", "1b", "1/3", "2/3", 0.4325], ["Se", "1b", "1/3", "2/3", 0.0741], ["Se", "1b", "1/3", "2/3", 0.9252]], "relaxed_in": "r²SCAN+rVV10", "starting_structure": "a calculated one from the Alexandria database"}, "ground_state": {"method": "r²SCAN+rVV10", "program": "dft", "energy_above_hull_meV_per_atom": 103, "magnetic_order": "antiferromagnetic", "kind_of_order_is_decided_in_this_method": false}, "notes_on_the_results": {"notes": ["A strained cell's calculation didn't finish.", "The remaining notes are on the crystal's structure and ground state.", "The magnetic order is undecided, since the lowest states are too close to rank with confidence."]}, "run_times": {"this_calculation": ["r²SCAN+rVV10 relaxation in a fixed cell for the elastic constants, 3 runs (36 atoms, 676 k-points, spin-polarised): from 30 min (12 steps) to 2.0 h (22 steps) on 32 vCPUs (Intel Xeon), summing to 3.8 h.", "r²SCAN+rVV10 relaxation in a fixed cell for the elastic constants, out of memory (36 atoms, 676 k-points, spin-polarised): 41 s on 16 vCPUs (Intel Xeon).", "Together these used 121 vCPU-hours."]}}